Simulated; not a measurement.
{"formula": "Sr3Te2S", "space_group": "I4/mmm", "property": "point defect", "of": {"defect": "Sm on Sr's site", "site": ["Sr", "4e", 0, 0, 0.3433]}, "method": {"name": "HSE06 supercell at one k-point, with the atoms held where r²SCAN+rVV10 left them after a search in PBEsol, and corrected for its size, with the 4f electrons of Sm held in the core, as many as Sm³⁺ has", "program": "VASP 6.6.1, with our DFT code for the band gap and the permittivities, and pydefect 0.10.1 for the correction", "known_error": "This sort of defect wasn't checked systematically, but donors' levels deeper than 0.1 eV were 0.3 eV from measured ones on average, and anion vacancies' 0.5 eV; any level at which the 4f shell of Sm gains or loses an electron is missing, and so is any charge that needs one."}, "notes": ["Charges from +1 to −3 were calculated, in a supercell of 54 atoms whose images lie 13.7 Å apart. There, at one mean-value k-point, away from Γ, VASP relaxed 21 defect structures with PBEsol, and then, with r²SCAN+rVV10, the best at each charge that the defect held. A relaxation stops, often at its first step in the second functional, once it is predicted to gain under 4 meV more in the first or 8 meV in the second, and that gain is counted. One that runs out of steps may have up to 50 meV left. The size correction (after Kumagai and Oba) uses a static permittivity of 10.3 to 15.3 by axis. Of two sites it is on the one that is lowest at a charge of +1, by 0.13 eV in PBEsol. Its other charges were started only there, and on another site its levels may differ.", "Only the nearest neighbours are listed, so longer bonds may be left out.", "The remaining notes are on the crystal's structure and ground state.", "The gap in r²SCAN+rVV10 is typically 20 to 30% too narrow, by our tests.", "With spin–orbit coupling a gap in r²SCAN+rVV10 is usually too narrow, so it needn't be nearer the real one than the gap without."], "caution": "Some of these results are doubtful; see the notes after them.", "structure": {"cell": {"a": 4.589, "c": 19.305}, "sites": [["Sr", "2a", 0, 0, 0], ["Sr", "4e", 0, 0, 0.3433], ["Te", "4e", 0, 0, 0.168], ["S", "2b", 0, 0, 0.5]], "relaxed_in": "r²SCAN+rVV10", "starting_structure": "a calculated one from the Alexandria database"}, "values": {"host_band_gap_eV": 2.5, "stable_charges": [1, 0], "further_charges_may_be_stable": true, "transition_levels": [{"charges": "+1/0", "above_valence_band_eV": 2.48, "below_conduction_band_eV": 0.03, "kind": "shallow donor"}]}, "ground_state": {"method": "r²SCAN+rVV10", "program": "our DFT code", "energy_above_hull_meV_per_atom": 64, "magnetic_order": "none"}, "notes_on_the_results": {"notes": ["VASP then ran HSE06 on three of the defect's structures and on the perfect cell, with the atoms held. Those are the states that were stable in r²SCAN or might become so, and the hybrid hasn't tested any other charge. The valence-band top is the perfect cell's highest level, moved by r²SCAN's step from its k-point to the true top, and the gap of 2.5 eV is HSE06's by our DFT code. These values leave out spin–orbit coupling, which narrows the ground state's gap by 0.26 eV.", "As the Fermi level rises through the gap, the defect's charge goes from +1 to 0. (+1/0) is shallow: no deeper state of its electron was found, and a hydrogen-like model with a calculated band mass of 0.36 free-electron masses binds it by roughly 0.027 eV. No negative state was found to be stable in the gap (though the crossing (+1/−1) lies only 0.17 eV inside the conduction band).", "Counting from the valence-band top, the study from r²SCAN+rVV10's energies, in the same gap, has (+1/0) shallow, about 0.027 eV from the conduction-band bottom by a hydrogen-like model.", "At a charge of +1, it has 1 S at 2.78 Å and 5 Te at 3.16 to 3.36 Å, where Sr had 1 S at 3.03 Å and 5 Te at 3.25 to 3.38 Å.", "The 4f electrons of Sm are held in the core, so any band edge, level or trapping that they would bring is left out. At a charge of −1 the extra electrons spread widely from each of the search's usual starting structures that settled in PBEsol, whose conduction band lies too low. So four distorted starting structures were relaxed again at a k-point where that band lies 0.25 eV higher. None gave a settled structure with those electrons localised in the gap. A DX centre isn't ruled out.", "A shallow level's depth isn't the hybrid's own, since the model takes its mass and permittivity from the study in r²SCAN. HSE06 often makes so wide a gap too narrow, by a few tenths of an eV or, in the widest, by over 2 eV, so levels may lie further from one edge or both than is given, and one just inside the true gap may be missed."]}, "run_times": {"this_property": ["Our DFT code, r²SCAN single point, 2 runs (6 atoms): 5 s (75 k-points) and 7 s (243 k-points) on 4 vCPUs (AMD EPYC).", "Our DFT code, r²SCAN single point with band energies, 4 runs (6 atoms): from 5 s (75 k-points, bands at 6 k-points) to 10 s (75 k-points, bands at 50 k-points) on 4 vCPUs, summing to 30 s.", "Our DFT code, HSE06 single point with band energies (6 atoms, 75 k-points, bands at 3 k-points): 66 s on 16 vCPUs (Intel Xeon).", "Our DFT code, r²SCAN DFPT Γ-point phonons, permittivity and Born charges with their ground state (6 atoms, 72 k-points, further k-points of its own for the field's response): 26 s on 16 vCPUs (Intel Xeon).", "pydefect, finite-size charge corrections, 27 runs: 2 to 3 s each on 4 vCPUs (AMD EPYC), summing to 66 s.", "Its runs, timed or not, include those on the perfect crystal, and the semilocal search for the defect's structures."]}}